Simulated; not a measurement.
{"formula": "SrCaSe2", "space_group": "P4/nmm", "property": "point defect", "of": {"defect": "Mn on Ca's site"}, "method": {"name": "HSE06 supercell at one k-point, with the atoms held where r²SCAN+rVV10 left them after a search in PBEsol, and corrected for its size", "program": "VASP 6.6.1, with our DFT code for the band gap and the permittivities, and pydefect 0.10.1 for the correction", "known_error": "Twelve levels of V to Ni in five semiconductors, none an oxide or halide, lay 0.2 eV too near the valence band on average and up to 0.75."}, "notes": ["Charges from +3 to −1 were calculated, in a supercell of 48 atoms whose images lie 9.6 Å apart. There, at one mean-value k-point, away from Γ, VASP relaxed 34 defect structures with PBEsol, and then, with r²SCAN+rVV10, the best at each charge that the defect held. A relaxation stops, often at its first step in the second functional, once it is predicted to gain under 4 meV more in the first or 8 meV in the second, and that gain is counted. One that runs out of steps may have up to 50 meV left. The size correction (after Kumagai and Oba) uses a static permittivity of 10.7 to 11.3 by axis.", "VASP then ran HSE06 on four of the defect's structures and on the perfect cell, with the atoms held. Those are the states that were stable in r²SCAN or might become so, with any other spin that lay lowest in PBEsol but that neither of the two could hold, and the hybrid hasn't tested any other charge. The valence-band top is the perfect cell's highest level, moved by r²SCAN's step from its k-point to the true top, and the gap of 3.0 eV is HSE06's by our DFT code.", "Where Mn has a partly filled d or f shell, its levels are less sure, since its structures and spins come from semilocal functionals, and a hybrid too can misplace such a shell.", "Only the nearest neighbours are listed, so longer bonds may be left out.", "The remaining notes are on the crystal's structure and ground state.", "The gap in r²SCAN+rVV10 is typically 20 to 30% too narrow, by our tests."], "caution": "Some of these results are doubtful; see the notes after them.", "structure": {"origin_choice": 2, "cell": {"a": 4.31, "c": 12.135}, "sites": [["Sr", "2c", 0.25, 0.25, 0.1284], ["Ca", "2c", 0.25, 0.25, 0.6216], ["Se", "2c", 0.25, 0.25, 0.3809], ["Se", "2c", 0.25, 0.25, 0.8688]], "relaxed_in": "r²SCAN+rVV10", "starting_structure": "a calculated one from the Open Quantum Materials Database"}, "values": {"host_band_gap_eV": 2.99, "stable_charges": [1, 0], "transition_levels": [{"charges": "+1/0", "above_valence_band_eV": 0.1, "below_conduction_band_eV": 2.89}]}, "ground_state": {"method": "r²SCAN+rVV10", "program": "our DFT code", "energy_above_hull_meV_per_atom": 20, "magnetic_order": "none"}, "notes_on_the_results": {"notes": ["As the Fermi level rises through the gap, the defect's charge goes from +1 to 0. (+1/0) lies 0.10 eV above the valence-band top and 2.89 eV below the conduction-band bottom. No negative state was found to be stable in the gap.", "Counting from the valence-band top, the study from r²SCAN+rVV10's energies, in the same gap, has (+1/0) at 0.31 eV.", "At a charge of +1, with four unpaired electrons and 91% of the atoms' spin on one Mn, it has 6 Se at 2.62 to 3.14 Å, where Ca had 6 Se at 2.92 to 3.05 Å. At a charge of 0, with five unpaired electrons and 98% of the atoms' spin on one Mn, it has 6 Se at 2.74 to 3.25 Å, where Ca had 6 Se at 2.92 to 3.05 Å.", "These further numbers aren't settled. A state at a charge of +3 isn't counted, since a carrier is held only weakly or loosely, and a distortion that wasn't calculated might trap it. If it is counted, then by HSE06's own states, at +3, +2, +1 and 0, the uncounted state at a charge of +3 misses being stable by 1.11 eV. The energy of so spread a hole depends on the cell. At its one k-point, the perfect crystal's highest filled level lies 0.26 eV below the valence-band top, and the hole gains up to 0.10 eV by exchange with itself.", "The level (+1/0) lies so near the valence-band top that the charge +1 may not be stable. HSE06 often makes so wide a gap too narrow, by a few tenths of an eV or, in the widest, by over 2 eV, so levels may lie further from one edge or both than is given, and one just inside the true gap may be missed.", "The remaining notes are on the crystal's structure and ground state.", "Another structure of this formula, one from Alexandria in space group R-3m, lies 10 meV per atom below the crystal."]}, "run_times": {"this_property": ["Our DFT code, r²SCAN single point, 2 runs (8 atoms): 6 s (50 k-points) and 8 s (243 k-points) on 4 vCPUs (AMD EPYC).", "Our DFT code, r²SCAN single point with band energies, 4 runs (8 atoms): from 6 s (50 k-points, bands at 5 k-points) to 13 s (50 k-points, bands at 40 k-points) on 4 vCPUs (AMD EPYC), summing to 35 s.", "Our DFT code, HSE06 single point with band energies (8 atoms, 50 k-points, bands at 2 k-points): 43 s on 16 vCPUs (AMD EPYC).", "Our DFT code, r²SCAN DFPT Γ-point phonons, permittivity and Born charges with their ground state (8 atoms, 100 k-points, further k-points of its own for the field's response): 31 s on 16 vCPUs (AMD EPYC).", "pydefect, finite-size charge corrections, 37 runs: 2 to 4 s each on 4 vCPUs (AMD EPYC), summing to 90 s.", "Its runs, timed or not, include those on the perfect crystal, and the semilocal search for the defect's structures."]}}